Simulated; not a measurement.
{"material": "amorphous Bi₆₀Te₄₀ oxide", "family": "optical oxide films and glasses", "design": {"base": "Bi", "second": "Te", "second_percent": 40, "third": null, "third_percent": 0, "fourth": null, "fourth_percent": 0}, "nominal_atomic_percent": {"Bi": 22.22, "O": 62.96, "Te": 14.81}, "method": "One cell of this glass, which learned potentials quenched from the melt and DFT then relaxed. One cell's values scatter about the glass's. Springs kept the hot anions from pairing. So fast a quench leaves more disorder than a real glass has, and the composition may really crystallise or unmix. VASP then calculated the cells in r²SCAN+rVV10 at one k-point, without spin. A cell counts as relaxed if no force is over 0.15 eV/Å. A learned potential proposes how the ions follow a strain or a field, and directions in which it slides are pinned. That can leave one cell's modulus a fifth too high. The moduli are Voigt's averages, an upper bound. Neighbours are counted within 1.32 times the cation's usual distance to its three nearest anions, and their means are over the cations. The mean bond length averages each kind of bond's median. The formation energy is from the elements' crystals and molecules, whose runs had their own cutoff and k-meshes, with no correction. The electrons' responses are plain r²SCAN's. The spectrum is of independent electrons on a finer mesh, with the empty bands raised by HSE06's shift. Tauc's line is fitted where α is 30,000 to 200,000 per cm, and no gap is given where it ends well below the cells' lowest transitions. The index is at 633 nm, from ε∞ in a finite field, with that spectrum's dispersion.", "check_against_measurements": {"summary": "Against measurements on dense films and bulk glasses of oxides and oxynitrides, this method's mean error, and its root-mean-square error in a change, were: density 1% low and 5% (45 cases); Young's modulus 18% low and 21% (29 cases); index 1% high and 3% (34 cases); dielectric constant κ 3% low and 37% (76 cases); Tauc gap 13% low and 23% (31 cases, and 1 with no value). Over amorphous materials of all sorts, they were 1% high and 2% for 50 bond lengths, and 1% high and 13% for 53 coordination numbers. No formation energy or thermal conductivity was compared.", "properties": {"density": {"bar": "met", "least_change_taken_as_resolved": "12%"}, "Young's modulus": {"bar": "missed, with an error in a change of 21% (23% among films), against a bar of 11% and 64% for predicting no change", "least_change_taken_as_resolved": "26%"}, "refractive index": {"bar": "missed, with an error in a change of 4.1% among films, against a bar of 3.5% and 19% for predicting no change", "least_change_taken_as_resolved": "7%"}, "dielectric constant κ": {"bar": "missed, with an error in a change of 37% (45% among films), against a bar of 15% and 90% for predicting no change", "least_change_taken_as_resolved": "57%"}, "Tauc gap": {"bar": "missed, with an error in a change of 23%, against a bar of 9% and 39% for predicting no change", "least_change_taken_as_resolved": "26%"}, "mean bond length": {"bar": "missed, with an error in a change of 2.7% among films, against a bar of 2% and 22% for predicting no change", "least_change_taken_as_resolved": "4%"}, "mean coordination number": {"bar": "missed, with an error in a change of 13% (15% among films), against a bar of 10% and 69% for predicting no change", "least_change_taken_as_resolved": "17%"}}}, "atoms_in_the_cell": {"Bi": 22, "O": 63, "Te": 15}, "density_g_per_cm3": 7.244, "youngs_modulus_gpa": 40.516, "mean_coordination": 4.784, "mean_bond_length_angstrom": 2.198, "formation_energy_ev_per_atom": -1.255, "bulk_modulus_gpa": 28.9, "shear_modulus_gpa": 15.997, "failures": [], "structure_from_the_learned_potential": {"cubic_cell_side_angstrom": 11.963, "positions_angstrom": {"Bi": [[6.135, 1.244, 10.308], [0.494, 9.433, 6.981], [4.418, 3.824, 8.242], [4.369, 9.06, 1.699], [1.077, 3.719, 10.877], [0.562, 3.692, 2.992], [6.817, 5.34, 1.183], [0.329, 9.086, 2.757], [1.766, 6.11, 5.284], [10.255, 6.484, 5.589], [2.753, 0.767, 9.3], [2.872, 11.429, 3.808], [3.627, 2.621, 0.74], [9.467, 2.851, 11.883], [10.193, 0.946, 9.051], [10.371, 6.028, 0.626], [11.252, 9.257, 10.794], [6.065, 0.51, 2.227], [4.656, 2.767, 4.403], [1.759, 6.726, 9.05], [9.399, 11.426, 1.604], [6.371, 6.241, 5.855]], "O": [[10.069, 0.654, 3.432], [4.821, 11.759, 9.576], [4.984, 5.034, 4.82], [10.227, 7.621, 3.331], [4.899, 0.315, 5.051], [4.585, 9.873, 11.66], [10.277, 9.685, 6.453], [2.612, 8.147, 7.301], [6.592, 9.54, 1.324], [11.852, 5.253, 4.865], [1.11, 6.066, 11.197], [7.954, 2.088, 1.555], [7.343, 11.536, 11.385], [8.619, 4.921, 11.864], [0.055, 4.191, 8.902], [0.568, 11.081, 10.819], [7.668, 7.667, 4.426], [0.284, 10.843, 4.434], [5.532, 6.701, 2.36], [7.014, 4.276, 7.009], [4.707, 10.738, 2.879], [4.171, 2.378, 9.85], [2.576, 0.862, 11.656], [2.821, 9.586, 5.061], [11.209, 10.43, 1.655], [3.407, 11.815, 7.256], [8.887, 11.94, 7.451], [5.05, 8.931, 9.011], [2.23, 10.046, 2.208], [7.734, 4.679, 2.989], [9.548, 7.13, 7.806], [7.471, 7.015, 9.628], [0.142, 7.546, 6.132], [9.061, 9.574, 0.149], [9.776, 4.284, 6.444], [0.17, 1.73, 10.717], [9.802, 10.236, 9.258], [10.03, 3.519, 1.909], [0.395, 8.708, 8.977], [11.156, 4.22, 11.586], [5.286, 6.472, 7.785], [2.246, 2.656, 8.095], [1.397, 2.821, 1.196], [10.154, 6.963, 10.563], [10.392, 0.684, 0.265], [5.653, 1.798, 7.375], [4.866, 3.992, 2.493], [0.254, 8.108, 0.699], [0.801, 5.864, 2.035], [3.311, 5.373, 1.005], [2.47, 4.169, 3.921], [3.548, 5.47, 9.502], [5.977, 4.569, 9.711], [2.873, 7.998, 10.499], [1.921, 5.034, 7.053], [11.682, 1.514, 7.731], [0.701, 1.643, 4.244], [5.427, 1.346, 0.329], [6.648, 2.155, 3.772], [4.069, 1.459, 2.605], [4.657, 7.582, 5.292], [8.199, 7.026, 1.504], [8.863, 2.657, 8.614]], "Te": [[7.26, 9.655, 11.501], [8.877, 10.045, 7.636], [1.874, 6.834, 0.794], [9.065, 6.048, 9.261], [11.318, 0.479, 4.844], [5.438, 6.403, 9.686], [4.005, 5.647, 2.959], [5.259, 0.036, 6.889], [8.404, 3.047, 6.798], [0.658, 0.494, 0.185], [8.528, 2.961, 3.164], [8.508, 8.309, 2.906], [0.64, 3.342, 7.311], [4.051, 8.972, 6.377], [3.681, 9.689, 9.998]]}}, "structure_relaxed_by_dft": {"cubic_cell_side_angstrom": 11.99, "positions_angstrom": {"Bi": [[6.014, 1.637, 10.323], [0.884, 9.729, 7.003], [4.239, 3.928, 8.08], [4.443, 8.958, 1.794], [0.966, 3.704, 10.892], [0.414, 3.664, 2.927], [6.665, 5.249, 1.461], [0.322, 9.022, 2.662], [1.567, 6.299, 5.488], [10.227, 6.999, 5.912], [2.683, 0.924, 9.497], [3.05, 11.288, 3.917], [3.508, 2.629, 1.189], [9.416, 2.85, 11.868], [10.254, 1.205, 8.986], [10.262, 6.01, 0.71], [11.438, 9.337, 10.872], [6.085, 0.389, 1.957], [5.105, 2.39, 4.712], [1.791, 6.859, 9.166], [9.396, 11.358, 1.372], [6.228, 6.118, 5.286]], "O": [[10.033, 0.37, 3.34], [4.775, 0.065, 9.666], [4.436, 4.781, 5.062], [10.247, 7.87, 3.302], [4.759, 0.138, 5.368], [4.509, 10.005, 11.852], [10.49, 9.823, 6.514], [2.702, 7.945, 7.298], [6.711, 9.518, 1.146], [11.597, 5.446, 5.316], [1.28, 5.947, 11.295], [8.09, 1.836, 1.514], [7.158, 11.753, 11.42], [8.502, 4.842, 0.104], [11.764, 3.953, 8.835], [0.819, 11.018, 11.054], [7.796, 7.732, 4.593], [0.32, 10.794, 4.307], [5.654, 6.332, 3.073], [6.794, 3.537, 6.06], [4.917, 10.548, 3.062], [4.074, 2.706, 9.912], [2.562, 0.928, 11.807], [2.86, 9.588, 5.382], [11.224, 10.289, 1.377], [3.197, 11.548, 7.565], [8.953, 0.092, 7.455], [4.815, 9.131, 9.132], [2.438, 9.815, 2.285], [7.757, 4.339, 3.063], [10.364, 7.164, 8.159], [7.755, 7.156, 9.181], [0.295, 7.903, 6.096], [9.012, 9.786, 11.668], [8.824, 5.259, 6.811], [0.247, 1.592, 10.648], [10.501, 10.792, 9.142], [10.105, 3.34, 1.89], [0.796, 8.947, 9.044], [11.027, 4.291, 11.462], [5.472, 7.014, 7.454], [2.188, 2.71, 8.072], [1.0, 2.879, 1.043], [10.058, 7.029, 10.8], [10.444, 0.651, 0.112], [5.14, 1.763, 7.453], [5.008, 3.85, 2.62], [0.352, 8.01, 0.643], [0.823, 5.837, 2.119], [3.362, 5.21, 1.057], [2.563, 3.662, 3.42], [3.758, 5.795, 9.265], [6.154, 4.787, 9.027], [2.867, 8.047, 10.747], [1.758, 5.13, 7.24], [11.746, 1.492, 7.564], [0.584, 1.545, 3.877], [5.456, 1.833, 0.369], [6.864, 1.639, 3.697], [4.194, 1.2, 2.758], [4.57, 7.574, 5.065], [8.165, 6.948, 1.758], [8.662, 2.823, 8.342]], "Te": [[7.144, 9.864, 11.332], [9.251, 10.267, 7.825], [1.972, 6.709, 0.873], [9.304, 6.088, 9.286], [11.353, 0.378, 4.68], [5.658, 6.591, 9.315], [3.793, 5.242, 3.223], [5.027, 11.892, 7.266], [8.597, 3.409, 6.566], [0.646, 0.516, 0.245], [8.642, 2.66, 3.138], [8.465, 8.371, 2.982], [0.598, 3.35, 7.265], [4.245, 8.733, 6.493], [3.498, 9.78, 10.255]]}}, "run_times": ["melt and quench on the learned potential PET-MAD-S 1.6 (with VASP's single points, to correct its pressure), 6 runs (97 to 100 atoms): 9,620 to 11,323 s each on 4 vCPUs (AMD EPYC).", "r²SCAN+rVV10 relaxation in VASP, 6 runs (97 to 100 atoms): 914 to 1,962 s each on 16 vCPUs (AMD EPYC).", "r²SCAN response to a field in VASP, 4 runs (97 to 100 atoms): 832 to 5,688 s each on 16 vCPUs (AMD EPYC, Intel Xeon).", "r²SCAN response to a field in VASP (again, by damped steps, as the Born charges had missed their sum rule), with no result, 2 runs: 4,289 to 5,680 s each on 16 vCPUs (AMD EPYC).", "r²SCAN+rVV10 force constants in VASP, 4 runs (97 to 100 atoms): 560 to 1,215 s each on 16 vCPUs (AMD EPYC, Intel Xeon).", "r²SCAN+rVV10 elastic constants in VASP, 5 runs (97 to 100 atoms): 900 to 1,857 s each on 16 vCPUs (AMD EPYC).", "HSE06 levels in VASP, 4 runs (97 to 100 atoms): 204 to 270 s each on 16 vCPUs (AMD EPYC, Intel Xeon).", "r²SCAN optical spectrum in VASP, 4 runs (97 to 100 atoms): 631 to 1,391 s each on 16 vCPUs (AMD EPYC).", "r²SCAN response to a field in VASP (again, by damped steps, as the Born charges had missed their sum rule) (97 atoms): 1,395 s on 16 vCPUs (Intel Xeon).", "r²SCAN+rVV10 elastic constants in VASP, with no result: 834 s on 16 vCPUs (AMD EPYC)."]}